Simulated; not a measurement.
{"formula": "KTlAu2Te2", "space_group": "P-3m1", "property": "relaxed structure and formation energy", "method": {"name": "r²SCAN+rVV10", "program": "our DFT code"}, "notes": ["A learned potential took the relaxation's first steps, and DFT finished it. No distortion of lower symmetry was looked for, except any that an order of spins or orbitals brings, so the crystal may be unstable against one.", "The values with spin–orbit coupling rest on a further run, with no atom moved. All the others leave it out. In our tests on six compounds, our DFT code and VASP differed by 0.01 eV per atom on average in the coupling's effect on the formation energy.", "The hull is built from a list of measured and predicted phases of these elements, in the same method. Most of those were relaxed by a learned potential and then loosely by DFT, which in a few left the potential's cell as it was.", "In our tests the cohesive energies of 22 transition metals missed by 0.4 eV per atom on average, and a compound carries its elements' errors in proportion.", "Without spin–orbit coupling, which lowers free atoms of Tl, Pb, Bi and Po, the cohesive energy is too high.", "The formation energy is relative to bcc K, hcp Tl, fcc Au and trigonal Te.", "Our list of phases has no other structure of this formula, so none was compared."], "caution": "Some of these results are doubtful; see the notes after them.", "values": {"formation_energy_eV_per_atom": -0.46, "energy_above_hull_meV_per_atom": 10, "cohesive_energy_eV_per_atom": 3.11, "band_gap_eV": 0.0, "states_at_fermi_level_per_eV_per_atom": 0.02, "unenhanced_sommerfeld_coefficient_mJ_per_K2_per_mol_of_atoms": 0.06, "density_g_per_cm3": 8.3, "volume_Å3_per_atom": 29.75, "magnetic_order": "none", "formation_energy_with_spin_orbit_eV_per_atom": -0.425, "band_gap_with_spin_orbit_eV": 0.0, "states_at_fermi_level_with_spin_orbit_per_eV_per_atom": 0.018, "dimensions_of_bonding": 3, "is_polar": false, "nearest_neighbours_Å": {"Au–Te": 2.71, "Tl–Au": 3.5, "K–Te": 3.58}, "neighbours": {"K": "6 Te at 3.58 Å [KTe₆ octahedron, angles 82 to 98°]", "Tl": "6 Au at 3.50 Å and 6 Te at 3.58 Å [TlTe₆ octahedron, angles 82 to 98°]", "Au": "3 Te at 2.71 Å and 3 Tl at 3.50 Å [AuTe₃ trigonal plane]", "Te": "3 Au at 2.71 Å, 3 Tl at 3.58 Å and 3 K at 3.58 Å"}, "shortest_distances_of_other_pairs_Å": {"K–Au": 3.66}, "lowest_mixture_of_other_formulas": [{"formula": "KAuTe", "space_group": "P6_3/mmc", "share_of_atoms": 0.5, "formation_energy_eV_per_atom": -0.73, "structure_is_from": "the Materials Project"}, {"formula": "Tl2Au4Te3", "space_group": "Pmmn", "share_of_atoms": 0.333, "formation_energy_eV_per_atom": -0.164, "structure_is_by_analogy": true}, {"formula": "Tl5Te3", "space_group": "I4/mcm", "share_of_atoms": 0.148, "formation_energy_eV_per_atom": -0.338, "structure_is_from": "the Materials Project"}, {"formula": "Au", "share_of_atoms": 0.018}], "energy_above_that_mixture_meV_per_atom": 10}, "structure": {"cell": {"a": 4.686, "c": 9.385}, "sites": [["K", "1a", 0, 0, 0], ["Tl", "1b", 0, 0, 0.5], ["Au", "2d", "1/3", "2/3", 0.2628], ["Te", "2d", "1/3", "2/3", 0.7499]], "relaxed_in": "r²SCAN+rVV10", "before_relaxation": {"source": "a calculated one from the Open Quantum Materials Database", "space_group": "P-3m1", "cell": {"a": 4.748, "c": 9.777}, "sites": [["K", "1a", 0, 0, 0], ["Tl", "1b", 0, 0, 0.5], ["Au", "2d", "1/3", "2/3", 0.2543], ["Te", "2d", "1/3", "2/3", 0.7485]]}}, "notes_on_the_results": {"notes": ["The states at the Fermi level are averaged over about 0.1 eV. Its bands overlap so little that this average may be what gives it most of them, so they and the Sommerfeld coefficient are only rough.", "Through its 6 Te, Tl shares edges with 6 Tl and 6 Au, and corners with 6 Au. Through its 3 Te, Au shares edges with 3 Tl, and corners with 3 Tl and 6 Au (Au–Te–Au 120°). That count leaves out K.", "No lower state came from starting with parallel spins.", "It has no gap, as the valence and conduction bands overlap, by at least 0.04 eV.", "With spin–orbit coupling it has no gap, as the valence and conduction bands touch. Without it there is none, as they overlap by at least 0.04 eV.", "Its bands, in r²SCAN+rVV10, touch or overlap only slightly, and that functional can close a real gap."], "on_the_method": {"known_error": "On compounds with a large volume per atom in our tests, it missed measured formation enthalpies by 0.06 eV per atom and volumes by 1.7% on average. Its competing phases and elements may have used any of our builds. Put on one zero, their energies agreed within 0.13 meV per atom in nine of ten, but about one magnetic run in fifty ended in another state."}}, "run_times": {"relaxation_and_ground_state": ["The learned potential PET-MAD, first guess at the structure, which DFT may not use (6 atoms): 9 s on 4 vCPUs (Intel Xeon).", "Our DFT code, r²SCAN+rVV10 single point, 4 runs (6 atoms): from 4 s (243 k-points, spin-polarised, light settings) to 11 s (243 k-points, light settings) on 4 vCPUs, summing to 26 s.", "Our DFT code, r²SCAN+rVV10 relaxation, 2 runs (6 atoms): 5 s (243 k-points, 6 steps) and 5 s (576 k-points, 4 steps) on 16 vCPUs (AMD EPYC).", "Our DFT code, r²SCAN+rVV10 single point with band energies, 2 runs (6 atoms, 375 k-points): 5 s (bands at 153 k-points) and 7 s (bands at 535 k-points) on 16 vCPUs (AMD EPYC).", "Our DFT code, r²SCAN+rVV10 single point with band energies (6 atoms, 375 k-points, bands at 17 k-points): 10 s on 4 vCPUs (Intel Xeon).", "Our DFT code, r²SCAN+rVV10 single point with density of states (6 atoms, 108 k-points, 864-point k-mesh for the density of states): 14 s on 4 vCPUs (Intel Xeon).", "Our DFT code, r²SCAN+rVV10+SOC single point with density of states (6 atoms, 108 k-points, 864-point k-mesh for the density of states): 25 s on 16 vCPUs (AMD EPYC).", "Our DFT code, r²SCAN+rVV10+SOC single point with band energies, 2 runs (6 atoms, 108 k-points): 9 s (bands at 10 k-points) and 14 s (with a search for the band edges over many further k-points) on 16 vCPUs (Intel Xeon).", "Together these used 23 vCPU-minutes."]}}